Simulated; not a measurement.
{"series": "Fluorite oxides with 2 La on cation sites and 1 anion vacancy, in a cell of 32 formula units, as a (001) film at 0% strain", "what_changes": "the host", "about": "These values are gathered from the members' own records, and the series may have further members that aren't given here. A pair of members is compared in the methods that have both. The methods disagree on it if two put it in opposite orders, each by more than any stated margin, and it's otherwise too close to tell if one is within that margin. Signs are counted likewise. A percentage is null where the mean size is within the margin. Agreement between methods doesn't show that they're right.", "quantities": [{"quantity": "the monoclinic (P2₁/c) phase's energy over that of the polar phase in the film's named orientation, in meV per formula unit", "methods_and_checks": ["DFT, from structures that the learned potential PET-MAD proposed. Each semilocal functional has its own relaxations, and any other method is a single point on those of r²SCAN+rVV10. A film is a bulk cell, strained from its own composition's stress-free polar phase. This phase takes its lowest orientation on that plane in r²SCAN+rVV10, while the polar one that it's set against isn't turned. The other methods mostly keep that orientation, which needn't be their lowest. The nearest checks against measurements follow, for r²SCAN+rVV10. The tetragonal phase's energy over the monoclinic's at 0 K, against the heats of that change in hot HfO2 and ZrO2: 28% too high on 2 values (mark 30%); the change is 98% off. This missed our marks. Whether the dopants with which one lab found a high remanent polarisation (Y, La, Sr, Ba, Nd, Sm and Er) favour polar over monoclinic HfO2, at 6.25%, more than those with a low one (Al, Ga, In, Mg, Co and Ni): 42 of 42 pairs go the right way. This met our marks. The order within either group wasn't tested. Which way HfO2's phases move with more Y, Sr, Ba, Mg or Ce, against experiment: 5 of 6 go the right way. This met our marks. The wrong one is Mg's."], "members": [{"member": "Hf0.5Zr0.5O2", "r²SCAN+rVV10": -8.3, "r²SCAN": -20.3, "PBEsol": -23.4, "LDA": -12.6, "HSE06": -27.1}, {"member": "HfO2", "r²SCAN+rVV10": -12.6, "r²SCAN": -25.3, "PBEsol": -27.3, "LDA": -17.3, "HSE06": -30.0}, {"member": "ZrO2", "r²SCAN+rVV10": -6.7, "r²SCAN": -18.3, "PBEsol": -22.1, "LDA": -10.5, "HSE06": -26.7}], "agreement": {"margin": 2.0, "all methods": {"on_each_member's_sign": {"agree": 3, "disagree": 0}, "on_each_pair's_order": {"agree": 2, "disagree": 0, "too_close_to_tell": 1}}, "r²SCAN against r²SCAN+rVV10": {"on_each_member's_sign": {"agree": 3, "disagree": 0}, "on_each_pair's_order": {"agree": 2, "disagree": 0, "too_close_to_tell": 1}, "mean_difference": -12.1, "mean_absolute_difference_as_percent_of_the_mean_size": 131.5, "mean_absolute_difference_in_changes_between_members_as_percent_of_their_mean_size": 18.6}, "PBEsol against r²SCAN+rVV10": {"on_each_member's_sign": {"agree": 3, "disagree": 0}, "on_each_pair's_order": {"agree": 2, "disagree": 0, "too_close_to_tell": 1}, "mean_difference": -15.1, "mean_absolute_difference_as_percent_of_the_mean_size": 163.8, "mean_absolute_difference_in_changes_between_members_as_percent_of_their_mean_size": 11.9}, "LDA against r²SCAN+rVV10": {"on_each_member's_sign": {"agree": 3, "disagree": 0}, "on_each_pair's_order": {"agree": 2, "disagree": 0, "too_close_to_tell": 1}, "mean_difference": -4.27, "mean_absolute_difference_as_percent_of_the_mean_size": 46.4, "mean_absolute_difference_in_changes_between_members_as_percent_of_their_mean_size": 15.3}, "HSE06 against r²SCAN+rVV10": {"on_each_member's_sign": {"agree": 3, "disagree": 0}, "on_each_pair's_order": {"agree": 2, "disagree": 0, "too_close_to_tell": 1}, "mean_difference": -18.7, "mean_absolute_difference_as_percent_of_the_mean_size": 203.6, "mean_absolute_difference_in_changes_between_members_as_percent_of_their_mean_size": 44.1}}}, {"quantity": "the tetragonal (P4₂/nmc) phase's energy over that of the polar phase in the film's named orientation, in meV per formula unit", "methods_and_checks": ["DFT, from structures that the learned potential PET-MAD proposed. Each semilocal functional has its own relaxations, and any other method is a single point on those of r²SCAN+rVV10. A film is a bulk cell, strained from its own composition's stress-free polar phase. This phase takes its lowest orientation on that plane in r²SCAN+rVV10, while the polar one that it's set against isn't turned. The other methods mostly keep that orientation, which needn't be their lowest. The nearest checks against measurements follow, for r²SCAN+rVV10. The tetragonal phase's energy over the monoclinic's at 0 K, against the heats of that change in hot HfO2 and ZrO2: 28% too high on 2 values (mark 30%); the change is 98% off. This missed our marks. Whether the dopants with which one lab found a high remanent polarisation (Y, La, Sr, Ba, Nd, Sm and Er) favour polar over monoclinic HfO2, at 6.25%, more than those with a low one (Al, Ga, In, Mg, Co and Ni): 42 of 42 pairs go the right way. This met our marks. The order within either group wasn't tested. Which way HfO2's phases move with more Y, Sr, Ba, Mg or Ce, against experiment: 5 of 6 go the right way. This met our marks. The wrong one is Mg's."], "members": [{"member": "Hf0.5Zr0.5O2", "note": "No value, as the tetragonal phase distorted past our own limits for counting it as that phase."}, {"member": "HfO2", "note": "Its own record lists a doubt. The cell that is listed as tetragonal is so only on average. It has distorted with the cell's own period, and only 19% of the Hf and Zr that could have eight bonds keep them. An undistorted tetragonal phase would lie higher. In r²SCAN, the tetragonal phase distorted past our own limits for counting it as that phase.", "r²SCAN+rVV10": 57.0, "PBEsol": 48.5, "LDA": 45.7, "HSE06": 48.6}, {"member": "ZrO2", "r²SCAN+rVV10": 6.2, "r²SCAN": 8.3, "PBEsol": 6.4, "LDA": -4.2, "HSE06": 8.9}], "agreement": {"margin": 2.0, "all methods": {"on_each_member's_sign": {"agree": 1, "disagree": 1}, "on_each_pair's_order": {"agree": 1, "disagree": 0}}, "PBEsol against r²SCAN+rVV10": {"on_each_member's_sign": {"agree": 2, "disagree": 0}, "on_each_pair's_order": {"agree": 1, "disagree": 0}, "mean_difference": -4.15, "mean_absolute_difference_as_percent_of_the_mean_size": 13.8, "mean_absolute_difference_in_changes_between_members_as_percent_of_their_mean_size": 17.1}, "LDA against r²SCAN+rVV10": {"on_each_member's_sign": {"agree": 1, "disagree": 1}, "on_each_pair's_order": {"agree": 1, "disagree": 0}, "mean_difference": -10.8, "mean_absolute_difference_as_percent_of_the_mean_size": 34.3, "mean_absolute_difference_in_changes_between_members_as_percent_of_their_mean_size": 1.8}, "HSE06 against r²SCAN+rVV10": {"on_each_member's_sign": {"agree": 2, "disagree": 0}, "on_each_pair's_order": {"agree": 1, "disagree": 0}, "mean_difference": -2.85, "mean_absolute_difference_as_percent_of_the_mean_size": 17.6, "mean_absolute_difference_in_changes_between_members_as_percent_of_their_mean_size": 21.9}}}, {"quantity": "the best-oriented polar phase's energy over that of the polar phase in the film's named orientation, in meV per formula unit", "methods_and_checks": ["DFT, from structures that the learned potential PET-MAD proposed. Each semilocal functional has its own relaxations, and any other method is a single point on those of r²SCAN+rVV10. A film is a bulk cell, strained from its own composition's stress-free polar phase. This phase takes its lowest orientation on that plane in r²SCAN+rVV10, while the polar one that it's set against isn't turned. The other methods mostly keep that orientation, which needn't be their lowest. The nearest checks against measurements follow, for r²SCAN+rVV10. The tetragonal phase's energy over the monoclinic's at 0 K, against the heats of that change in hot HfO2 and ZrO2: 28% too high on 2 values (mark 30%); the change is 98% off. This missed our marks. Whether the dopants with which one lab found a high remanent polarisation (Y, La, Sr, Ba, Nd, Sm and Er) favour polar over monoclinic HfO2, at 6.25%, more than those with a low one (Al, Ga, In, Mg, Co and Ni): 42 of 42 pairs go the right way. This met our marks. The order within either group wasn't tested. Which way HfO2's phases move with more Y, Sr, Ba, Mg or Ce, against experiment: 5 of 6 go the right way. This met our marks. The wrong one is Mg's."], "members": [{"member": "Hf0.5Zr0.5O2", "r²SCAN+rVV10": 0.0, "r²SCAN": 0.0, "PBEsol": 0.0, "LDA": 0.0, "HSE06": 0.0}, {"member": "HfO2", "r²SCAN+rVV10": 0.0, "r²SCAN": 0.0, "PBEsol": 0.0, "LDA": 0.0, "HSE06": 0.0}, {"member": "ZrO2", "r²SCAN+rVV10": 0.0, "r²SCAN": 0.0, "PBEsol": 0.0, "LDA": 0.0, "HSE06": 0.0}], "agreement": {"margin": 2.0, "all methods": {"on_each_member's_sign": {"agree": 0, "disagree": 0, "too_close_to_tell": 3}, "on_each_pair's_order": {"agree": 0, "disagree": 0, "too_close_to_tell": 3}}, "r²SCAN against r²SCAN+rVV10": {"on_each_member's_sign": {"agree": 0, "disagree": 0, "too_close_to_tell": 3}, "on_each_pair's_order": {"agree": 0, "disagree": 0, "too_close_to_tell": 3}, "mean_difference": 0.0, "mean_absolute_difference_as_percent_of_the_mean_size": null, "mean_absolute_difference_in_changes_between_members_as_percent_of_their_mean_size": null}, "PBEsol against r²SCAN+rVV10": {"on_each_member's_sign": {"agree": 0, "disagree": 0, "too_close_to_tell": 3}, "on_each_pair's_order": {"agree": 0, "disagree": 0, "too_close_to_tell": 3}, "mean_difference": 0.0, "mean_absolute_difference_as_percent_of_the_mean_size": null, "mean_absolute_difference_in_changes_between_members_as_percent_of_their_mean_size": null}, "LDA against r²SCAN+rVV10": {"on_each_member's_sign": {"agree": 0, "disagree": 0, "too_close_to_tell": 3}, "on_each_pair's_order": {"agree": 0, "disagree": 0, "too_close_to_tell": 3}, "mean_difference": 0.0, "mean_absolute_difference_as_percent_of_the_mean_size": null, "mean_absolute_difference_in_changes_between_members_as_percent_of_their_mean_size": null}, "HSE06 against r²SCAN+rVV10": {"on_each_member's_sign": {"agree": 0, "disagree": 0, "too_close_to_tell": 3}, "on_each_pair's_order": {"agree": 0, "disagree": 0, "too_close_to_tell": 3}, "mean_difference": 0.0, "mean_absolute_difference_as_percent_of_the_mean_size": null, "mean_absolute_difference_in_changes_between_members_as_percent_of_their_mean_size": null}}}, {"quantity": "the polar phase's gap, in eV", "methods_and_checks": ["DFT, from structures that the learned potential PET-MAD proposed. Each semilocal functional has its own relaxations, and any other method is a single point on those of r²SCAN+rVV10. A film is a bulk cell, strained from its own composition's stress-free polar phase. The gap counts a defect's level. The nearest checks against measurements follow. The HSE06 gap, against a film of Hf0.5Zr0.5O2: 6% too high on 1 value (mark 10%). This met our marks."], "members": [{"member": "Hf0.5Zr0.5O2", "r²SCAN+rVV10": 3.94, "r²SCAN": 3.98, "PBEsol": 3.47, "LDA": 3.45, "HSE06": 5.0}, {"member": "HfO2", "r²SCAN+rVV10": 3.98, "r²SCAN": 4.03, "PBEsol": 3.5, "LDA": 3.47, "HSE06": 5.05}, {"member": "ZrO2", "r²SCAN+rVV10": 3.84, "r²SCAN": 3.88, "PBEsol": 3.39, "LDA": 3.37, "HSE06": 4.9}], "agreement": {"margin": 0.03, "all methods": {"on_each_member's_sign": {"agree": 3, "disagree": 0}, "on_each_pair's_order": {"agree": 2, "disagree": 0, "too_close_to_tell": 1}}, "r²SCAN against r²SCAN+rVV10": {"on_each_member's_sign": {"agree": 3, "disagree": 0}, "on_each_pair's_order": {"agree": 3, "disagree": 0}, "mean_difference": 0.0433, "mean_absolute_difference_as_percent_of_the_mean_size": 1.1, "mean_absolute_difference_in_changes_between_members_as_percent_of_their_mean_size": 7.1}, "PBEsol against r²SCAN+rVV10": {"on_each_member's_sign": {"agree": 3, "disagree": 0}, "on_each_pair's_order": {"agree": 2, "disagree": 0, "too_close_to_tell": 1}, "mean_difference": -0.467, "mean_absolute_difference_as_percent_of_the_mean_size": 11.9, "mean_absolute_difference_in_changes_between_members_as_percent_of_their_mean_size": 21.4}, "LDA against r²SCAN+rVV10": {"on_each_member's_sign": {"agree": 3, "disagree": 0}, "on_each_pair's_order": {"agree": 2, "disagree": 0, "too_close_to_tell": 1}, "mean_difference": -0.49, "mean_absolute_difference_as_percent_of_the_mean_size": 12.5, "mean_absolute_difference_in_changes_between_members_as_percent_of_their_mean_size": 28.6}, "HSE06 against r²SCAN+rVV10": {"on_each_member's_sign": {"agree": 3, "disagree": 0}, "on_each_pair's_order": {"agree": 3, "disagree": 0}, "mean_difference": 1.06, "mean_absolute_difference_as_percent_of_the_mean_size": 27.1, "mean_absolute_difference_in_changes_between_members_as_percent_of_their_mean_size": 7.1}}}, {"quantity": "the barrier to uniform reversal by the tetragonal structure, in meV per formula unit", "methods_and_checks": ["DFT, from structures that the learned potential PET-MAD proposed. Each semilocal functional has its own relaxations, and any other method is a single point on those of r²SCAN+rVV10. A film is a bulk cell, strained from its own composition's stress-free polar phase. A barrier is its top over the starting state, so it leaves out the larger climb from any lower structure on the way. Barriers have no measured values. The nearest checks against measurements follow, for r²SCAN+rVV10. The steepest slope of a uniform reversal's energy against its polarisation, on the route where it's least, against the coercive fields along c of (111) HfO2 films with Ce, Y or Zr: 7.7 times as large on 5 values (mark 50%). This missed our marks. Films switch by nuclei and moving walls."], "members": [{"member": "Hf0.5Zr0.5O2", "r²SCAN+rVV10": 56.8, "r²SCAN": 54.4, "PBEsol": 51.6, "LDA": 50.4, "HSE06": 51.1}, {"member": "HfO2", "r²SCAN+rVV10": 71.7, "r²SCAN": 67.6, "PBEsol": 64.0, "LDA": 68.2, "HSE06": 63.3}, {"member": "ZrO2", "note": "Its own record lists a doubt. In LDA, the reversed state of the route by the tetragonal structure relaxed to a structure nearer to the tetragonal phase.", "r²SCAN+rVV10": 44.3, "r²SCAN": 42.7, "PBEsol": 40.5, "HSE06": 41.2}], "agreement": {"margin": 2.0, "all methods": {"on_each_member's_sign": {"agree": 3, "disagree": 0}, "on_each_pair's_order": {"agree": 3, "disagree": 0}}, "r²SCAN against r²SCAN+rVV10": {"on_each_member's_sign": {"agree": 3, "disagree": 0}, "on_each_pair's_order": {"agree": 3, "disagree": 0}, "mean_difference": -2.7, "mean_absolute_difference_as_percent_of_the_mean_size": 4.7, "mean_absolute_difference_in_changes_between_members_as_percent_of_their_mean_size": 9.1}, "PBEsol against r²SCAN+rVV10": {"on_each_member's_sign": {"agree": 3, "disagree": 0}, "on_each_pair's_order": {"agree": 3, "disagree": 0}, "mean_difference": -5.57, "mean_absolute_difference_as_percent_of_the_mean_size": 9.7, "mean_absolute_difference_in_changes_between_members_as_percent_of_their_mean_size": 14.2}, "HSE06 against r²SCAN+rVV10": {"on_each_member's_sign": {"agree": 3, "disagree": 0}, "on_each_pair's_order": {"agree": 3, "disagree": 0}, "mean_difference": -5.73, "mean_absolute_difference_as_percent_of_the_mean_size": 10.0, "mean_absolute_difference_in_changes_between_members_as_percent_of_their_mean_size": 19.3}, "LDA against r²SCAN+rVV10": {"on_each_member's_sign": {"agree": 2, "disagree": 0}, "on_each_pair's_order": {"agree": 1, "disagree": 0}, "mean_difference": -4.95, "mean_absolute_difference_as_percent_of_the_mean_size": 7.7, "mean_absolute_difference_in_changes_between_members_as_percent_of_their_mean_size": 19.5}}}, {"quantity": "the barrier to uniform reversal across the cation planes, in meV per formula unit", "methods_and_checks": ["DFT, from structures that the learned potential PET-MAD proposed. Each semilocal functional has its own relaxations, and any other method is a single point on those of r²SCAN+rVV10. A film is a bulk cell, strained from its own composition's stress-free polar phase. A barrier is its top over the starting state, so it leaves out the larger climb from any lower structure on the way. Barriers have no measured values. The nearest checks against measurements follow, for r²SCAN+rVV10. The steepest slope of a uniform reversal's energy against its polarisation, on the route where it's least, against the coercive fields along c of (111) HfO2 films with Ce, Y or Zr: 7.7 times as large on 5 values (mark 50%). This missed our marks. Films switch by nuclei and moving walls."], "members": [{"member": "Hf0.5Zr0.5O2", "r²SCAN+rVV10": 139.2, "r²SCAN": 150.2, "PBEsol": 141.0, "LDA": 138.5, "HSE06": 167.2}, {"member": "HfO2", "r²SCAN+rVV10": 155.4, "r²SCAN": 166.9, "PBEsol": 155.3, "LDA": 152.9, "HSE06": 180.8}, {"member": "ZrO2", "r²SCAN+rVV10": 126.3, "r²SCAN": 137.7, "PBEsol": 129.1, "LDA": 126.9, "HSE06": 155.7}], "agreement": {"margin": 2.0, "all methods": {"on_each_member's_sign": {"agree": 3, "disagree": 0}, "on_each_pair's_order": {"agree": 3, "disagree": 0}}, "r²SCAN against r²SCAN+rVV10": {"on_each_member's_sign": {"agree": 3, "disagree": 0}, "on_each_pair's_order": {"agree": 3, "disagree": 0}, "mean_difference": 11.3, "mean_absolute_difference_as_percent_of_the_mean_size": 8.1, "mean_absolute_difference_in_changes_between_members_as_percent_of_their_mean_size": 1.7}, "PBEsol against r²SCAN+rVV10": {"on_each_member's_sign": {"agree": 3, "disagree": 0}, "on_each_pair's_order": {"agree": 3, "disagree": 0}, "mean_difference": 1.5, "mean_absolute_difference_as_percent_of_the_mean_size": 1.1, "mean_absolute_difference_in_changes_between_members_as_percent_of_their_mean_size": 10.0}, "LDA against r²SCAN+rVV10": {"on_each_member's_sign": {"agree": 3, "disagree": 0}, "on_each_pair's_order": {"agree": 3, "disagree": 0}, "mean_difference": -0.867, "mean_absolute_difference_as_percent_of_the_mean_size": 0.9, "mean_absolute_difference_in_changes_between_members_as_percent_of_their_mean_size": 10.7}, "HSE06 against r²SCAN+rVV10": {"on_each_member's_sign": {"agree": 3, "disagree": 0}, "on_each_pair's_order": {"agree": 3, "disagree": 0}, "mean_difference": 27.6, "mean_absolute_difference_as_percent_of_the_mean_size": 19.7, "mean_absolute_difference_in_changes_between_members_as_percent_of_their_mean_size": 13.7}}}, {"quantity": "the barrier on the lowest free path found, in meV per formula unit", "methods_and_checks": ["DFT, from structures that the learned potential PET-MAD proposed. Each semilocal functional has its own relaxations, and any other method is a single point on those of r²SCAN+rVV10. A film is a bulk cell, strained from its own composition's stress-free polar phase. A barrier is its top over the starting state, so it leaves out the larger climb from any lower structure on the way. On a free path the rows of atoms needn't reverse in step, so its barrier depends on the cell's size. The main method is r²SCAN+rVV10. The other methods have only the saddle that is highest in the main one. Barriers have no measured values. The nearest checks against measurements follow, for r²SCAN+rVV10. The steepest slope of a uniform reversal's energy against its polarisation, on the route where it's least, against the coercive fields along c of (111) HfO2 films with Ce, Y or Zr: 7.7 times as large on 5 values (mark 50%). This missed our marks. Films switch by nuclei and moving walls."], "members": [{"member": "Hf0.5Zr0.5O2", "note": "No value, for a reason that its own record gives."}, {"member": "HfO2", "note": "Its own record lists a doubt. The structure found as the free path's top lies no higher than an end of its path in r²SCAN (24.8 meV per formula unit), PBEsol (27.0 meV per formula unit) and HSE06 (23.0 meV per formula unit), so it's no top there, and isn't given as a barrier.", "r²SCAN+rVV10": 38.2, "LDA": 38.7}, {"member": "ZrO2", "note": "Its own record lists a doubt. In PBEsol no saddle was found near the free path's top, so it has no value there.", "r²SCAN+rVV10": 26.1, "r²SCAN": 24.9, "LDA": 19.2, "HSE06": 24.2}], "agreement": {"margin": 2.0, "all methods": {"on_each_member's_sign": {"agree": 2, "disagree": 0}, "on_each_pair's_order": {"agree": 1, "disagree": 0}}, "LDA against r²SCAN+rVV10": {"on_each_member's_sign": {"agree": 2, "disagree": 0}, "on_each_pair's_order": {"agree": 1, "disagree": 0}, "mean_difference": -3.2, "mean_absolute_difference_as_percent_of_the_mean_size": 11.5, "mean_absolute_difference_in_changes_between_members_as_percent_of_their_mean_size": 61.2}}}, {"quantity": "the polarisation that reverses by the tetragonal structure, in μC/cm²", "methods_and_checks": ["DFT, from structures that the learned potential PET-MAD proposed. Each semilocal functional has its own relaxations, and any other method is a single point on those of r²SCAN+rVV10. A film is a bulk cell, strained from its own composition's stress-free polar phase. The nearest checks against measurements follow, for r²SCAN+rVV10. The polarisation by the tetragonal route, against spontaneous ones inferred from Y-doped HfO2 films: 12% off on 3 values (mark 20%). This met our marks. That polarisation, against √3 times the remanent one of (111) HfO2 films with Ce, Y or Zr: 2.1 times as large on 5 values (mark 20%); the changes are 46% off; 2 of 2 go the right way. This missed our marks. A remanent value counts only the part of a film that is polar and switches."], "members": [{"member": "Hf0.5Zr0.5O2", "r²SCAN+rVV10": 46.7, "r²SCAN": 44.9, "PBEsol": 47.1, "LDA": 48.1}, {"member": "HfO2", "r²SCAN+rVV10": 47.6, "r²SCAN": 45.7, "PBEsol": 47.8, "LDA": 49.9}, {"member": "ZrO2", "note": "Its own record lists a doubt. In LDA, the reversed state of the route by the tetragonal structure relaxed to a structure nearer to the tetragonal phase.", "r²SCAN+rVV10": 44.3, "r²SCAN": 43.2, "PBEsol": 45.7}], "agreement": {"margin": 0.3, "all methods": {"on_each_member's_sign": {"agree": 3, "disagree": 0}, "on_each_pair's_order": {"agree": 3, "disagree": 0}}, "r²SCAN against r²SCAN+rVV10": {"on_each_member's_sign": {"agree": 3, "disagree": 0}, "on_each_pair's_order": {"agree": 3, "disagree": 0}, "mean_difference": -1.6, "mean_absolute_difference_as_percent_of_the_mean_size": 3.5, "mean_absolute_difference_in_changes_between_members_as_percent_of_their_mean_size": 24.2}, "PBEsol against r²SCAN+rVV10": {"on_each_member's_sign": {"agree": 3, "disagree": 0}, "on_each_pair's_order": {"agree": 3, "disagree": 0}, "mean_difference": 0.667, "mean_absolute_difference_as_percent_of_the_mean_size": 1.4, "mean_absolute_difference_in_changes_between_members_as_percent_of_their_mean_size": 36.4}, "LDA against r²SCAN+rVV10": {"on_each_member's_sign": {"agree": 2, "disagree": 0}, "on_each_pair's_order": {"agree": 1, "disagree": 0}, "mean_difference": 1.85, "mean_absolute_difference_as_percent_of_the_mean_size": 3.9, "mean_absolute_difference_in_changes_between_members_as_percent_of_their_mean_size": 100.0}}}, {"quantity": "the polarisation that reverses across the cation planes, in μC/cm²", "methods_and_checks": ["DFT, from structures that the learned potential PET-MAD proposed. Each semilocal functional has its own relaxations, and any other method is a single point on those of r²SCAN+rVV10. A film is a bulk cell, strained from its own composition's stress-free polar phase. The nearest checks against measurements follow, for r²SCAN+rVV10. The polarisation by the tetragonal route, against spontaneous ones inferred from Y-doped HfO2 films: 12% off on 3 values (mark 20%). This met our marks. That polarisation, against √3 times the remanent one of (111) HfO2 films with Ce, Y or Zr: 2.1 times as large on 5 values (mark 20%); the changes are 46% off; 2 of 2 go the right way. This missed our marks. A remanent value counts only the part of a film that is polar and switches."], "members": [{"member": "Hf0.5Zr0.5O2", "r²SCAN+rVV10": 65.6, "r²SCAN": 67.0, "PBEsol": 65.9, "LDA": 65.7}, {"member": "HfO2", "r²SCAN+rVV10": 66.5, "r²SCAN": 67.9, "PBEsol": 66.7, "LDA": 66.3}, {"member": "ZrO2", "r²SCAN+rVV10": 65.5, "r²SCAN": 67.0, "PBEsol": 65.9, "LDA": 65.9}], "agreement": {"margin": 0.3, "all methods": {"on_each_member's_sign": {"agree": 3, "disagree": 0}, "on_each_pair's_order": {"agree": 2, "disagree": 0, "too_close_to_tell": 1}}, "r²SCAN against r²SCAN+rVV10": {"on_each_member's_sign": {"agree": 3, "disagree": 0}, "on_each_pair's_order": {"agree": 2, "disagree": 0, "too_close_to_tell": 1}, "mean_difference": 1.43, "mean_absolute_difference_as_percent_of_the_mean_size": 2.2, "mean_absolute_difference_in_changes_between_members_as_percent_of_their_mean_size": 10.0}, "PBEsol against r²SCAN+rVV10": {"on_each_member's_sign": {"agree": 3, "disagree": 0}, "on_each_pair's_order": {"agree": 2, "disagree": 0, "too_close_to_tell": 1}, "mean_difference": 0.3, "mean_absolute_difference_as_percent_of_the_mean_size": 0.5, "mean_absolute_difference_in_changes_between_members_as_percent_of_their_mean_size": 20.0}, "LDA against r²SCAN+rVV10": {"on_each_member's_sign": {"agree": 3, "disagree": 0}, "on_each_pair's_order": {"agree": 2, "disagree": 0, "too_close_to_tell": 1}, "mean_difference": 0.1, "mean_absolute_difference_as_percent_of_the_mean_size": 0.4, "mean_absolute_difference_in_changes_between_members_as_percent_of_their_mean_size": 60.0}}}]}